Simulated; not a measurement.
{"formula": "MnNiGa2", "space_group": "P4/mmm", "property": "magnetic ground state among collinear orders", "method": {"name": "r²SCAN", "program": "dft", "known_error": "On metals of V to Ni other than oxides and halides in our tests, it told rightly whether a magnet has a net moment or is an antiferromagnet in 82 of 96, made strong magnets' net moments 14% too large on average, and gave moments to 13 of 22 that have no magnetic order. Its competing phases and elements may have used any of our builds. Put on one zero, their energies agreed within 0.13 meV per atom in nine of ten, but about one magnetic run in fifty ended in another state."}, "notes": ["The moments are spins alone, and a site's is that within a sphere whose radius is about 0.4 of its atom's shortest bond.", "Plain r²SCAN's moments in the antiferromagnetic metals that we tested were about right where the measured ones are large, but 1 to 2 μB too high where those are about 2 μB or less. Plain r²SCAN also gives moments, small or large, to many metals that have no magnetic order."], "caution": "Some of these results are doubtful; see the notes after them.", "values": {"magnetic_order": "antiferromagnetic", "kind_of_order_is_decided_in_this_method": false, "net_moment_μB_per_formula_unit": 0.0, "site_moments_μB": {"Mn": [3.18, -3.18], "Ni": [0.39, -0.39]}, "list_of_orders": [{"order": "the ground state's order (spins opposed in all of the Mn–Mn pairs at 3.40 Å and none at 3.90 Å)", "energy_meV_per_magnetic_atom": -37}, {"order": "parallel spins", "energy_meV_per_magnetic_atom": 0}, {"order": "spins opposed in half of the Mn–Mn pairs at 3.40 Å and none at 3.90 Å", "energy_meV_per_magnetic_atom": 27}, {"order": "spins opposed in all of the Mn–Mn pairs at 3.40 Å and half at 3.90 Å", "energy_meV_per_magnetic_atom": 33}]}, "structure": {"cell": {"a": 3.898, "c": 3.4}, "sites": [["Mn", "1a", 0, 0, 0], ["Ni", "1c", 0.5, 0.5, 0], ["Ga", "2e", 0, 0.5, 0.5]], "relaxed_in": "r²SCAN", "starting_structure": "a calculated one from the Alexandria database"}, "ground_state": {"method": "r²SCAN", "program": "dft", "energy_above_hull_meV_per_atom": 96}, "notes_on_the_results": {"notes": ["By their coarse meshes of k-points, the list's energies can be several meV off.", "Another structure of this formula, one built by analogy with a form of MnNiAl₂, in space group P4/mmm too but with its atoms arranged differently, lies 33 meV per atom below the crystal.", "The magnetic order is undecided, since the lowest states are too close to rank with confidence. One of them has a net moment of 3.1 μB per formula unit, and the values are for another. Spins are opposed in all of the Mn–Mn pairs at 3.40 Å and in none at 3.90 Å. The spins form alternating (001) layers, 3.4 Å apart.", "This is the lowest state found from 13 collinear starts. The list's distances and energies, per Mn, are from rougher runs with fewer k-points, on one structure close to the final one. With the two compared states relaxed and with the full k-points, this state lies 1.8 meV per Mn below parallel spins. The list leaves out further states, from +89 up."]}}